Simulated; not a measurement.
{"formula": "Li8P2S", "space_group": "Immm", "property": "spin–orbit splittings at the band edges", "method": {"name": "r²SCAN with spin–orbit coupling", "program": "dft", "known_error": "In our tests on 11 semiconductors with no atom heavier than tellurium, r²SCAN's split-off energies were typically 5% under the measured ones (in Carrier and Wei, arXiv:cond-mat/0403409), while its gaps are usually too narrow, and its spin splittings have had only one test against measurement (Sakano et al., arXiv:1205.3005)."}, "notes": ["The bands, and so the gap, were made self-consistent with spin–orbit coupling, with no atom moved.", "The crystal has an inversion, which with time reversal keeps every level twofold, so no band's spins are split.", "Coordinates of k are in the reciprocal axes of the conventional cell.", "The remaining notes are on the crystal's structure and ground state.", "The gap in r²SCAN is typically 20 to 30% too narrow, by our tests."], "structure": {"cell": {"a": 4.19, "b": 5.758, "c": 12.715}, "sites": [["Li", "4g", 0, 0.272, 0], ["Li", "4i", 0, 0, 0.1931], ["Li", "8l", 0, 0.239, 0.3505], ["P", "4j", 0.5, 0, 0.3247], ["S", "2b", 0, 0.5, 0.5]], "relaxed_in": "r²SCAN", "starting_structure": "a calculated one from the Alexandria database"}, "values": {"r²SCAN_gap_without_the_coupling_eV": 1.81, "r²SCAN_gap_with_the_coupling_eV": 1.81, "valence_top_at": "zone-boundary point k = (0, 0, 1)", "conduction_bottom_at": "zone-boundary point k = (0, 0, 1)", "valence_spin_splitting_meV": 0, "valence_spin_splitting_coefficient_α_eV_Å": 0, "conduction_spin_splitting_meV": 0, "conduction_spin_splitting_coefficient_α_eV_Å": 0}, "ground_state": {"method": "r²SCAN", "program": "dft", "energy_above_hull_meV_per_atom": 47, "magnetic_order": "none"}, "notes_on_the_results": {"notes": ["Without the coupling, neither edge is a threefold level that lies clear of the other bands, so no split-off energy is given."]}, "run_times": {"this_property": ["r²SCAN+SOC single point with band energies (11 atoms, 64 k-points, with a search for the band edges over many further k-points): 6 s on 16 vCPUs (Intel Xeon)."]}}